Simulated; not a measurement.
{"molecule": "Mo(O)HCl", "what": "The cross section and rate for the ionisation of chlorohydridooxomolybdenum by electrons, with its polarisability, in the gas", "formula": "HClMoO", "about": "Each species is calculated as one molecule in vacuum, in its lowest form found. Molecules are chosen to fill series, and some have never been made.", "series": ["The ions of MoOClX, in the gas", "The ions of MoOₙHCl, in the gas"], "method": {"structure": "The lowest form found of the neutral, a triplet, from starts that the learned potential OrbMol-v2 proposed. It was relaxed in ωB97X-D3(BJ), in PySCF.", "cross_section": "The binary-encounter-Bethe (BEB) model of Kim and Rudd (Phys. Rev. A 50, 3954), a formula with no fitted constant, on the binding and kinetic energies of Hartree–Fock orbitals from PySCF 2.15.1. Those are in def2-TZVP. The level with the largest share (86%) of the orbital that ωB97X-D3(BJ)'s ion lacks is moved to ωB97M-V's vertical ionisation energy, as is any that lies above that, and the others keep Hartree–Fock's energies, which are often too deep. The rates depend strongly on those levels, so they're rougher than the peak. It's the total over all the ions that a collision gives, but leaves out excitation followed by autoionisation. Orbitals of like energies are listed together. Atoms beyond Ne have that basis uncontracted, and SBKJC core potentials, after Huo and Kim (Chem. Phys. Lett. 319, 576). Ionisation from those cores is left out.", "on_G₀W₀'s_levels": "The same sum, on ωB97X-D3(BJ)'s orbitals in that basis, with their binding energies from PySCF's G₀W₀ (density-fitted, by analytic continuation), and with no level moved. Each estimates a band of the photoelectron spectrum, without spin–orbit coupling, though beyond about 20 eV a real band often breaks up into satellites. Levels that DFT puts deeper than 40 eV only keep DFT's energies, and are marked so. A level's make-up is Löwdin's, in the free atoms' orbitals. Each spin has levels of its own, which only roughly stand for the ion's multiplets.", "dipole_and_polarisability": "ωB97M-V without its VV10 term, in PySCF, with all electrons in x2c-TZVPPall and diffuse functions. The polarisability is the electronic part alone, from the dipole in small static fields."}, "checks_against_measurements": ["On 1 measured peak cross section of a transition metal's compound, BEB on Hartree–Fock's levels is off by 0.30 Å² (2.0%), but that is too few to judge. BEB on G₀W₀'s levels is off by 9.7%.", "The rates, and the cross sections away from the peak, aren't checked.", "On 23 measured first photoelectron bands of transition metals' compounds (mostly closed shells), G₀W₀ is off by a mean of 0.25 eV (2.6%) and at most 0.7 eV, which passes the limit of 5% that was set beforehand. Their deeper levels aren't checked.", "On 16 measured polarisabilities (of hydrides, halides, three metallocenes and OsO4), ωB97M-V is off by a mean of 0.31 Å³ (3.6%), which passes the limit of 6% that was set beforehand, as do its trends. It had no case like this one, so this counts as unchecked."], "vertical_ionisation_energy_eV": {"ωB97M-V": 9.71, "PBE0-D3(BJ)": 9.7, "r²SCAN-D4": 9.56, "B2GP-PLYP-D3(BJ)": 9.6, "CCSD(T)": 9.68}, "Hartree–Fock_orbitals_[binding_eV,kinetic_eV,electrons]": [[11.2, 35.0, 1, "moved to the ionisation energy"], [11.8, 40.2, 1], [12.5, 29.8, 1], [12.7, 22.5, 1], [13.0, 22.7, 1], [13.0, 31.8, 1], [13.1, 26.7, 1], [14.1, 46.8, 1], [14.2, 26.7, 1], [14.5, 41.3, 1], [14.7, 35.3, 1], [15.5, 52.0, 1], [16.6, 58.3, 3], [16.8, 64.3, 1], [29.3, 16.1, 2], [33.4, 81.5, 1], [35.4, 85.7, 1], [50.3, 51.1, 2], [53.5, 49.7, 1], [55.6, 49.9, 3], [83.1, 33.1, 1], [86.4, 32.7, 1], [561.3, 794.6, 2]], "BEB_cross_section_Å²": {"10 eV": 0.0187, "12 eV": 0.163, "15 eV": 0.966, "20 eV": 3.04, "30 eV": 5.86, "50 eV": 8.15, "70 eV": 8.74, "100 eV": 8.63, "200 eV": 7.02, "500 eV": 4.22, "1000 eV": 2.58}, "its_peak": {"eV": 78, "Å²": 8.77}, "BEB_rate_coefficient_for_Maxwellian_electrons_m³_per_s": {"kT = 2 eV": {"value": 1.5e-16, "with_the_methods'_highest_and_lowest_ionisation_energies": [1.5e-16, 1.6e-16]}, "kT = 3 eV": {"value": 1.4e-15, "with_the_methods'_highest_and_lowest_ionisation_energies": [1.4e-15, 1.4e-15]}, "kT = 5 eV": {"value": 1e-14, "with_the_methods'_highest_and_lowest_ionisation_energies": [1e-14, 1e-14]}, "kT = 10 eV": {"value": 5.8e-14, "with_the_methods'_highest_and_lowest_ionisation_energies": [5.8e-14, 5.8e-14]}}, "on_G₀W₀'s_levels": {"G₀W₀_levels_[binding_eV,kinetic_eV,electrons,make-up]": [[9.8, 40.7, 1, "58% Mo 4d"], [10.0, 49.7, 1, "72% Mo 4d, 24% Cl 3p"], [11.7, 27.9, 2, "44% H 1s, 27% Cl 3p"], [12.2, 31.5, 2, "78% Cl 3p"], [12.3, 24.2, 1, "90% Cl 3p"], [12.7, 29.6, 1, "69% Cl 3p, 26% Mo 4d"], [13.2, 28.2, 1, "60% Cl 3p"], [13.5, 31.3, 1, "46% Cl 3p, 27% Mo 4d"], [14.3, 58.1, 4, "65% O 2p, 28% Mo 4d"], [14.8, 52.5, 2, "49% O 2p, 29% Mo 4d"], [24.8, 16.4, 2, "91% Cl 3s"], [28.9, 85.0, 2, "80% O 2s"], [46.1, 50.7, 2, "99% Mo 4p", "DFT's"], [48.4, 49.9, 4, "96% Mo 4p", "DFT's"], [74.6, 33.1, 2, "97% Mo 4s", "DFT's"], [524.7, 793.8, 2, "100% O 1s", "DFT's"]], "BEB_cross_section_Å²": {"10 eV": 0.0108, "12 eV": 0.263, "15 eV": 1.51, "20 eV": 3.97, "30 eV": 7.08, "50 eV": 9.53, "70 eV": 10.1, "100 eV": 9.89, "200 eV": 7.96, "500 eV": 4.74, "1000 eV": 2.89}, "its_peak": {"eV": 76, "Å²": 10.1}, "BEB_rate_coefficient_for_Maxwellian_electrons_m³_per_s": {"kT = 2 eV": 2.2e-16, "kT = 3 eV": 2e-15, "kT = 5 eV": 1.4e-14, "kT = 10 eV": 7.1e-14}, "agreement": "Its first level, at 9.81 eV, is 1% above ωB97M-V's vertical ionisation energy without its spin–orbit shift. Its peak is 15% above that on Hartree–Fock's levels, and its rate at kT = 3 eV is 41% above theirs."}, "in_ωB97M-V": {"dipole_moment_D": 0.42, "mean_polarisability_Å³": 8.65}, "atoms_in_ωB97X-D3(BJ)_Å": "Mo 0.000 0.000 0.000; O 0.224 -1.627 0.033; H -1.575 0.420 -0.554; Cl 1.478 1.632 0.578", "run_times": ["ωB97X-D3(BJ) relaxations of a neutral species, with its vibrations, and its single points in four functionals and with spin–orbit coupling, and its ions at that structure, its Hartree–Fock orbitals and its dipole in small fields, in PySCF (4 atoms): 411 s on 4 vCPUs (AMD EPYC).", "ωB97X-D3(BJ) single points of a neutral and its cation, with the neutral's Hartree–Fock orbitals and G0W0 levels, in PySCF (4 atoms): 48 s on 4 vCPUs (Intel Xeon)."]}